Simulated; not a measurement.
{"material": "amorphous Y₀.₉Hf₀.₁O₁.₁₃N₀.₂₈ on GaN", "family": "amorphous insulators on GaN and silicon carbide", "design": {"channel": "GaN", "host": "Y", "guest": "Hf", "share": 0.1, "nitrogen": 0.2}, "what": "one periodic stack of amorphous Y₀.₉Hf₀.₁O₁.₁₃N₀.₂₈ and GaN(0001), with two interfaces", "formula": "Ga120Hf4Y40H18N134O56", "method": "Quenched from the melt with the learned potential PET-MAD, and partly relaxed in r²SCAN with the channel's inner planes held. The barriers use this stack's line-up, HSE06 edges for the channel, and dielectric-dependent PBE0 edges for the vibrating glass. The channel is two mirrored halves, whose backs are capped with hydrogen and face each other across a gap.", "check_against_measurements": {"summary": "Barriers for holes were compared with 18 photoemission values from three groups, mostly of simple oxides on GaN. A change of insulator within one group's values was 0.63 eV off, against 1.03 eV for predicting no change, but among the metal oxides alone it was hardly better than predicting no change. Barriers for electrons failed the same check (1.6 eV off, no better than no change), and oxynitrides, the interface's own dipole and the other properties are unchecked.", "properties": {"barrier for holes": {"bar": "missed, with an error in a change of 0.63 eV, where 0.5 was allowed and predicting no change gives 1.03", "least_change_taken_as_resolved": "0.65 eV"}}, "failed": {"barrier for electrons": "an error in a change of 1.63 eV, against a bar of 0.50 and 1.60 for predicting no change"}}, "known_limit": "Against 12 measured cases on GaN and SiC, ten of this method's conduction edges were within about 0.8 eV, as often high as low. MgO's was about 3 eV too low, and that of an oxide of Al and Ti 1.5 eV too high. So a change in the barrier for electrons between insulators was no better than predicting none.", "caveats": ["By our own rule, a cell is partly crystallised if its cations' strongest Bragg peak is over half a perfect crystal's. Glassy ones have 0.15 to 0.4 of it, and some lie between.", "The hybrid's gaps of these glasses can miss those of real films by about 2 eV either way. Silica's is 9.9 eV against a measured 8.9 (Afanas'ev and Stesmans, 2000), and MgO's barriers on GaN are 2.3 eV for holes and 0.1 for electrons, against a measured 1.2 and 2.8 (Supardan and colleagues, 2019)."], "quench_ps": 13.8, "partly_crystallised": false, "strongest_bragg_peak_of_the_cations": 0.387, "barriers_ev": {"electrons": 1.196, "holes": -0.398}, "r2scan_gap_at_one_k_point_ev": 1.334, "largest_force_left_ev_angstrom": 0.289, "structure_from_learned_potential": {"lattice_angstrom": [[9.567, 5.524, 0.0], [-9.567, 5.524, 0.0], [0.0, 0.0, 48.153]], "sites_fractional": [["Ga", 0.0072, 0.5107, 0.5835], ["Ga", 0.1681, 0.8316, 0.5815], ["Ga", 0.0145, 0.0008, 0.5811], ["Ga", 0.1523, 0.3269, 0.5804], ["Ga", 0.3451, 0.6697, 0.5862], ["Ga", 0.3385, 0.183, 0.5828], ["Ga", 0.5103, 0.5053, 0.5863], ["Ga", 0.6698, 0.8477, 0.5821], ["Ga", 0.4875, 0.9975, 0.5823], ["Ga", 0.6652, 0.3306, 0.587], ["Ga", 0.8313, 0.6671, 0.5741], ["Ga", 0.8319, 0.1711, 0.5819], ["N", 0.177, 0.6691, 0.5695], ["N", 0.3265, 0.0071, 0.5689], ["N", 0.1694, 0.1706, 0.5677], ["N", 0.3353, 0.4958, 0.5718], ["N", 0.4998, 0.8368, 0.569], ["N", 0.5103, 0.3432, 0.5701], ["N", 0.6667, 0.6747, 0.5703], ["N", 0.845, 0.0074, 0.5697], ["N", 0.6607, 0.165, 0.5701], ["N", 0.8322, 0.4989, 0.5707], ["N", 0.0009, 0.83, 0.5675], ["N", 0.9934, 0.34, 0.5681], ["Ga", 0.1688, 0.6665, 0.5291], ["Ga", 0.3328, 0.0016, 0.5287], ["Ga", 0.1679, 0.1675, 0.5279], ["Ga", 0.3341, 0.5, 0.5301], ["Ga", 0.4986, 0.8334, 0.5288], ["Ga", 0.5019, 0.335, 0.5295], ["Ga", 0.6635, 0.6669, 0.5282], ["Ga", 0.8352, 0.0015, 0.5288], ["Ga", 0.6653, 0.1664, 0.5294], ["Ga", 0.8329, 0.4963, 0.5286], ["Ga", 0.0021, 0.8348, 0.527], ["Ga", 0.999, 0.3341, 0.5282], ["N", 0.0, 0.5, 0.5155], ["N", 0.1667, 0.8333, 0.5155], ["N", 0.0, 0.0, 0.5155], ["N", 0.1667, 0.3333, 0.5155], ["N", 0.3333, 0.6667, 0.5155], ["N", 0.3333, 0.1667, 0.5155], ["N", 0.5, 0.5, 0.5155], ["N", 0.6667, 0.8333, 0.5155], ["N", 0.5, 0.0, 0.5155], ["N", 0.6667, 0.3333, 0.5155], ["N", 0.8333, 0.6667, 0.5155], ["N", 0.8333, 0.1667, 0.5155], ["Ga", 0.0, 0.5, 0.4748], ["Ga", 0.1667, 0.8333, 0.4748], ["Ga", 0.0, 0.0, 0.4748], ["Ga", 0.1667, 0.3333, 0.4748], ["Ga", 0.3333, 0.6667, 0.4748], ["Ga", 0.3333, 0.1667, 0.4748], ["Ga", 0.5, 0.5, 0.4748], ["Ga", 0.6667, 0.8333, 0.4748], ["Ga", 0.5, 0.0, 0.4748], ["Ga", 0.6667, 0.3333, 0.4748], ["Ga", 0.8333, 0.6667, 0.4748], ["Ga", 0.8333, 0.1667, 0.4748], ["N", 0.1667, 0.6667, 0.4615], ["N", 0.3333, 1.0, 0.4615], ["N", 0.1667, 0.1667, 0.4615], ["N", 0.3333, 0.5, 0.4615], ["N", 0.5, 0.8333, 0.4615], ["N", 0.5, 0.3333, 0.4615], ["N", 0.6667, 0.6667, 0.4615], ["N", 0.8333, 1.0, 0.4615], ["N", 0.6667, 0.1667, 0.4615], ["N", 0.8333, 0.5, 0.4615], ["N", 0.0, 0.8333, 0.4615], ["N", 1.0, 0.3333, 0.4615], ["Ga", 0.1667, 0.6667, 0.4209], ["Ga", 0.3333, 1.0, 0.4209], ["Ga", 0.1667, 0.1667, 0.4209], ["Ga", 0.3333, 0.5, 0.4209], ["Ga", 0.5, 0.8333, 0.4209], ["Ga", 0.5, 0.3333, 0.4209], ["Ga", 0.6667, 0.6667, 0.4209], ["Ga", 0.8333, 1.0, 0.4209], ["Ga", 0.6667, 0.1667, 0.4209], ["Ga", 0.8333, 0.5, 0.4209], ["Ga", 0.0, 0.8333, 0.4209], ["Ga", 1.0, 0.3333, 0.4209], ["N", 0.0, 0.5, 0.4076], ["N", 0.1667, 0.8333, 0.4076], ["N", 0.0, 0.0, 0.4076], ["N", 0.1667, 0.3333, 0.4076], ["N", 0.3333, 0.6667, 0.4076], ["N", 0.3333, 0.1667, 0.4076], ["N", 0.5, 0.5, 0.4076], ["N", 0.6667, 0.8333, 0.4076], ["N", 0.5, 0.0, 0.4076], ["N", 0.6667, 0.3333, 0.4076], ["N", 0.8333, 0.6667, 0.4076], ["N", 0.8333, 0.1667, 0.4076], ["Ga", 0.0, 0.5, 0.3669], ["Ga", 0.1667, 0.8333, 0.3669], ["Ga", 0.0, 0.0, 0.3669], ["Ga", 0.1667, 0.3333, 0.3669], ["Ga", 0.3333, 0.6667, 0.3669], ["Ga", 0.3333, 0.1667, 0.3669], ["Ga", 0.5, 0.5, 0.3669], ["Ga", 0.6667, 0.8333, 0.3669], ["Ga", 0.5, 0.0, 0.3669], ["Ga", 0.6667, 0.3333, 0.3669], ["Ga", 0.8333, 0.6667, 0.3669], ["Ga", 0.8333, 0.1667, 0.3669], ["N", 0.1667, 0.6667, 0.3536], ["N", 0.3333, 1.0, 0.3536], ["N", 0.1667, 0.1667, 0.3536], ["N", 0.3333, 0.5, 0.3536], ["N", 0.5, 0.8333, 0.3536], ["N", 0.5, 0.3333, 0.3536], ["N", 0.6667, 0.6667, 0.3536], ["N", 0.8333, 1.0, 0.3536], ["N", 0.6667, 0.1667, 0.3536], ["N", 0.8333, 0.5, 0.3536], ["N", 0.0, 0.8333, 0.3536], ["N", 1.0, 0.3333, 0.3536], ["H", 0.3333, 1.0, 0.3325], ["H", 0.1667, 0.1667, 0.3325], ["H", 0.3333, 0.5, 0.3325], ["H", 0.5, 0.8333, 0.3325], ["H", 0.6667, 0.6667, 0.3325], ["H", 0.6667, 0.1667, 0.3325], ["H", 0.8333, 0.5, 0.3325], ["H", 0.0, 0.8333, 0.3325], ["H", 1.0, 0.3333, 0.3325], ["Ga", 0.9936, 0.5081, 0.9991], ["Ga", 0.1696, 0.8295, 0.999], ["Ga", 0.9957, 0.9954, 0.9978], ["Ga", 0.1713, 0.3526, 0.9991], ["Ga", 0.3202, 0.6386, 0.0025], ["Ga", 0.3268, 0.1784, 0.0006], ["Ga", 0.5093, 0.4989, 0.9983], ["Ga", 0.6508, 0.8271, 0.9984], ["Ga", 0.4958, 0.9962, 0.9996], ["Ga", 0.6615, 0.3228, 0.9995], ["Ga", 0.8322, 0.6651, 0.0071], ["Ga", 0.8372, 0.1662, 0.9972], ["N", 0.1647, 0.6638, 0.0138], ["N", 0.3299, 0.0057, 0.0115], ["N", 0.1549, 0.1704, 0.0121], ["N", 0.3446, 0.4922, 0.0161], ["N", 0.4839, 0.8235, 0.0133], ["N", 0.5011, 0.3315, 0.0135], ["N", 0.6671, 0.6695, 0.0131], ["N", 0.8259, 0.9924, 0.0113], ["N", 0.667, 0.1585, 0.0128], ["N", 0.824, 0.4943, 0.0142], ["N", 0.0031, 0.8319, 0.0125], ["N", 0.9979, 0.3397, 0.0121], ["Ga", 0.1664, 0.6664, 0.0543], ["Ga", 0.3336, 0.0013, 0.0532], ["Ga", 0.1648, 0.1676, 0.0533], ["Ga", 0.3347, 0.4985, 0.0554], ["Ga", 0.498, 0.8325, 0.0539], ["Ga", 0.5004, 0.3337, 0.0538], ["Ga", 0.6643, 0.6668, 0.0544], ["Ga", 0.8322, 0.9992, 0.0527], ["Ga", 0.6673, 0.1654, 0.0534], ["Ga", 0.8323, 0.4973, 0.0549], ["Ga", 0.0024, 0.8354, 0.0543], ["Ga", 0.9996, 0.3337, 0.0532], ["N", 0.0, 0.5, 0.0672], ["N", 0.1667, 0.8333, 0.0672], ["N", 0.0, 0.0, 0.0672], ["N", 0.1667, 0.3333, 0.0672], ["N", 0.3333, 0.6667, 0.0672], ["N", 0.3333, 0.1667, 0.0672], ["N", 0.5, 0.5, 0.0672], ["N", 0.6667, 0.8333, 0.0672], ["N", 0.5, 0.0, 0.0672], ["N", 0.6667, 0.3333, 0.0672], ["N", 0.8333, 0.6667, 0.0672], ["N", 0.8333, 0.1667, 0.0672], ["Ga", 0.0, 0.5, 0.1079], ["Ga", 0.1667, 0.8333, 0.1079], ["Ga", 0.0, 0.0, 0.1079], ["Ga", 0.1667, 0.3333, 0.1079], ["Ga", 0.3333, 0.6667, 0.1079], ["Ga", 0.3333, 0.1667, 0.1079], ["Ga", 0.5, 0.5, 0.1079], ["Ga", 0.6667, 0.8333, 0.1079], ["Ga", 0.5, 0.0, 0.1079], ["Ga", 0.6667, 0.3333, 0.1079], ["Ga", 0.8333, 0.6667, 0.1079], ["Ga", 0.8333, 0.1667, 0.1079], ["N", 0.1667, 0.6667, 0.1212], ["N", 0.3333, 1.0, 0.1212], ["N", 0.1667, 0.1667, 0.1212], ["N", 0.3333, 0.5, 0.1212], ["N", 0.5, 0.8333, 0.1212], ["N", 0.5, 0.3333, 0.1212], ["N", 0.6667, 0.6667, 0.1212], ["N", 0.8333, 1.0, 0.1212], ["N", 0.6667, 0.1667, 0.1212], ["N", 0.8333, 0.5, 0.1212], ["N", 0.0, 0.8333, 0.1212], ["N", 1.0, 0.3333, 0.1212], ["Ga", 0.1667, 0.6667, 0.1618], ["Ga", 0.3333, 1.0, 0.1618], ["Ga", 0.1667, 0.1667, 0.1618], ["Ga", 0.3333, 0.5, 0.1618], ["Ga", 0.5, 0.8333, 0.1618], ["Ga", 0.5, 0.3333, 0.1618], ["Ga", 0.6667, 0.6667, 0.1618], ["Ga", 0.8333, 1.0, 0.1618], ["Ga", 0.6667, 0.1667, 0.1618], ["Ga", 0.8333, 0.5, 0.1618], ["Ga", 0.0, 0.8333, 0.1618], ["Ga", 1.0, 0.3333, 0.1618], ["N", 0.0, 0.5, 0.1751], ["N", 0.1667, 0.8333, 0.1751], ["N", 0.0, 0.0, 0.1751], ["N", 0.1667, 0.3333, 0.1751], ["N", 0.3333, 0.6667, 0.1751], ["N", 0.3333, 0.1667, 0.1751], ["N", 0.5, 0.5, 0.1751], ["N", 0.6667, 0.8333, 0.1751], ["N", 0.5, 0.0, 0.1751], ["N", 0.6667, 0.3333, 0.1751], ["N", 0.8333, 0.6667, 0.1751], ["N", 0.8333, 0.1667, 0.1751], ["Ga", 0.0, 0.5, 0.2157], ["Ga", 0.1667, 0.8333, 0.2157], ["Ga", 0.0, 0.0, 0.2157], ["Ga", 0.1667, 0.3333, 0.2157], ["Ga", 0.3333, 0.6667, 0.2157], ["Ga", 0.3333, 0.1667, 0.2157], ["Ga", 0.5, 0.5, 0.2157], ["Ga", 0.6667, 0.8333, 0.2157], ["Ga", 0.5, 0.0, 0.2157], ["Ga", 0.6667, 0.3333, 0.2157], ["Ga", 0.8333, 0.6667, 0.2157], ["Ga", 0.8333, 0.1667, 0.2157], ["N", 0.1667, 0.6667, 0.229], ["N", 0.3333, 1.0, 0.229], ["N", 0.1667, 0.1667, 0.229], ["N", 0.3333, 0.5, 0.229], ["N", 0.5, 0.8333, 0.229], ["N", 0.5, 0.3333, 0.229], ["N", 0.6667, 0.6667, 0.229], ["N", 0.8333, 1.0, 0.229], ["N", 0.6667, 0.1667, 0.229], ["N", 0.8333, 0.5, 0.229], ["N", 0.0, 0.8333, 0.229], ["N", 1.0, 0.3333, 0.229], ["H", 0.3333, 1.0, 0.2502], ["H", 0.1667, 0.1667, 0.2502], ["H", 0.3333, 0.5, 0.2502], ["H", 0.5, 0.8333, 0.2502], ["H", 0.6667, 0.6667, 0.2502], ["H", 0.6667, 0.1667, 0.2502], ["H", 0.8333, 0.5, 0.2502], ["H", 0.0, 0.8333, 0.2502], ["H", 1.0, 0.3333, 0.2502], ["O", 0.9155, 0.5846, 0.6808], ["Y", 0.0341, 0.7252, 0.926], ["Y", 0.0943, 0.2518, 0.868], ["O", 0.3339, 0.3407, 0.6723], ["Y", 0.641, 0.4115, 0.9267], ["O", 0.3103, 0.2103, 0.9625], ["O", 0.0963, 0.2569, 0.9176], ["Y", 0.8329, 0.6834, 0.7657], ["O", 0.0165, 0.5381, 0.6218], ["O", 0.606, 0.4354, 0.7009], ["O", 0.9766, 0.508, 0.7315], ["O", 0.2329, 0.1893, 0.7715], ["Hf", 0.4256, 0.4649, 0.8655], ["O", 0.1571, 0.6239, 0.9159], ["Y", 0.6443, 0.9149, 0.8696], ["N", 0.4479, 0.1746, 0.7423], ["O", 0.0084, 0.1911, 0.7262], ["Y", 0.1893, 0.5106, 0.819], ["Y", 0.4332, 0.9127, 0.814], ["O", 0.1475, 0.8108, 0.6192], ["O", 0.101, 0.2955, 0.6174], ["O", 0.4655, 0.9668, 0.7694], ["Y", 0.6708, 0.4134, 0.8152], ["Y", 0.631, 0.7179, 0.9258], ["O", 0.1677, 0.4856, 0.6672], ["N", 0.7828, 0.951, 0.9085], ["Y", 0.2178, 0.6876, 0.6457], ["Y", 0.4672, 0.9995, 0.7079], ["O", 0.6622, 0.3172, 0.6252], ["O", 0.68, 0.1515, 0.7272], ["O", 0.4766, 0.4369, 0.8201], ["Y", 0.6682, 0.1406, 0.9345], ["Y", 0.0287, 0.7014, 0.8248], ["O", 0.2699, 0.0006, 0.8097], ["O", 0.8178, 0.8187, 0.6578], ["N", 0.604, 0.9397, 0.679], ["Y", 0.2754, 0.2141, 0.8166], ["O", 0.8016, 0.6534, 0.9176], ["O", 0.1463, 0.4914, 0.773], ["O", 0.6172, 0.1913, 0.8082], ["O", 0.0492, 0.9825, 0.6186], ["Hf", 0.9394, 0.0741, 0.9346], ["O", 0.8624, 0.2072, 0.8625], ["O", 0.464, 0.7709, 0.9082], ["O", 0.9919, 0.9643, 0.9596], ["N", 0.2475, 0.486, 0.8644], ["O", 0.3135, 0.4478, 0.7345], ["Y", 0.0893, 0.2681, 0.7665], ["Y", 0.3291, 0.3863, 0.9378], ["O", 0.7851, 0.2605, 0.6769], ["Y", 0.4959, 0.4036, 0.7407], ["N", 0.085, 0.2546, 0.8175], ["Y", 0.0199, 0.413, 0.9393], ["Y", 0.8746, 0.4149, 0.8696], ["Y", 0.6202, 0.096, 0.6447], ["O", 0.5388, 0.5018, 0.9603], ["O", 0.5745, 0.7817, 0.9631], ["Y", 0.9057, 0.0316, 0.6372], ["Y", 0.5282, 0.3484, 0.6574], ["O", 0.8287, 0.3645, 0.9138], ["Y", 0.2477, 0.0052, 0.7635], ["Hf", 0.6058, 0.1763, 0.7641], ["N", 0.7271, 0.4274, 0.765], ["Y", 0.9567, 0.3525, 0.6469], ["N", 0.293, 0.2374, 0.8633], ["Y", 0.1731, 0.3361, 0.698], ["Y", 0.2718, 0.0199, 0.6403], ["O", 0.5366, 0.5201, 0.6259], ["Y", 0.8328, 0.18, 0.8176], ["Y", 0.7687, 0.6519, 0.8721], ["O", 0.0191, 0.6733, 0.7804], ["O", 0.9752, 0.6578, 0.8707], ["Y", 0.0859, 0.721, 0.7137], ["O", 0.0349, 0.846, 0.7407], ["N", 0.4973, 0.4859, 0.9051], ["O", 0.2285, 0.7203, 0.834], ["O", 0.1954, 0.8247, 0.9606], ["N", 0.2406, 0.5066, 0.9657], ["O", 0.346, 0.2243, 0.6206], ["Y", 0.3307, 0.0454, 0.9431], ["O", 0.3999, 0.6872, 0.7978], ["O", 0.9706, 0.5488, 0.9626], ["Y", 0.355, 0.7457, 0.9468], ["O", 0.6919, 0.4363, 0.8614], ["O", 0.8002, 0.6725, 0.8133], ["N", 0.9302, 0.4573, 0.8201], ["O", 0.454, 0.9372, 0.8614], ["Y", 0.5914, 0.7571, 0.6517], ["Y", 0.3693, 0.0799, 0.8768], ["N", 0.5941, 0.691, 0.8584], ["N", 0.5023, 0.1731, 0.9125], ["O", 0.684, 0.8957, 0.6189], ["O", 0.3054, 0.781, 0.7234], ["O", 0.821, 0.1712, 0.6203], ["N", 0.8706, 0.1799, 0.9581], ["O", 0.1597, 0.842, 0.6723], ["O", 0.4352, 0.9841, 0.6194], ["O", 0.2129, 0.923, 0.9058], ["O", 0.6665, 0.9397, 0.8219], ["Hf", 0.9377, 0.4623, 0.7734], ["O", 0.6091, 0.634, 0.7638], ["Y", 0.3013, 0.4282, 0.6352], ["Y", 0.5967, 0.6972, 0.8112], ["Y", 0.8122, 0.0992, 0.7022], ["O", 0.4827, 0.9824, 0.9602], ["O", 0.8666, 0.2487, 0.7738], ["Y", 0.288, 0.7053, 0.8781], ["Y", 0.78, 0.4, 0.7088], ["Y", 0.952, 0.7337, 0.6492], ["N", 0.3746, 0.6615, 0.6249], ["Y", 0.3484, 0.646, 0.7534], ["O", 0.9826, 0.1806, 0.6703], ["O", 0.4572, 0.1214, 0.6701], ["O", 0.6531, 0.2934, 0.9623]]}, "structure_after_r2scan": {"lattice_angstrom": [[9.567, 5.524, 0.0], [-9.567, 5.524, 0.0], [0.0, 0.0, 48.153]], "sites_fractional": [["Ga", 0.0077, 0.5076, 0.584], ["Ga", 0.1687, 0.8289, 0.5817], ["Ga", 0.0155, 0.9997, 0.5819], ["Ga", 0.1541, 0.3259, 0.5808], ["Ga", 0.3466, 0.6667, 0.5866], ["Ga", 0.3391, 0.1806, 0.5832], ["Ga", 0.5112, 0.503, 0.5866], ["Ga", 0.6708, 0.8456, 0.5823], ["Ga", 0.489, 0.9952, 0.5826], ["Ga", 0.6657, 0.3279, 0.5872], ["Ga", 0.8325, 0.666, 0.5745], ["Ga", 0.8337, 0.1686, 0.5826], ["N", 0.1771, 0.6665, 0.5696], ["N", 0.3277, 0.0049, 0.5692], ["N", 0.1703, 0.1689, 0.5681], ["N", 0.3366, 0.4937, 0.5716], ["N", 0.5009, 0.8351, 0.5691], ["N", 0.5107, 0.3409, 0.5702], ["N", 0.6673, 0.6727, 0.5703], ["N", 0.8459, 0.0055, 0.5698], ["N", 0.6627, 0.1629, 0.5704], ["N", 0.8332, 0.4976, 0.5709], ["N", 0.0022, 0.8293, 0.5678], ["N", 0.9944, 0.3376, 0.5684], ["Ga", 0.1689, 0.6662, 0.5294], ["Ga", 0.3328, 0.0014, 0.529], ["Ga", 0.168, 0.1674, 0.5283], ["Ga", 0.3342, 0.4997, 0.5303], ["Ga", 0.4986, 0.8332, 0.529], ["Ga", 0.5019, 0.3347, 0.5298], ["Ga", 0.6635, 0.6668, 0.5284], ["Ga", 0.8355, 0.0015, 0.5291], ["Ga", 0.6656, 0.1661, 0.5297], ["Ga", 0.833, 0.4961, 0.5289], ["Ga", 0.0023, 0.8348, 0.5273], ["Ga", 0.9991, 0.3339, 0.5285], ["N", 0.0, 0.5, 0.5155], ["N", 0.1667, 0.8333, 0.5155], ["N", 0.0, 0.0, 0.5155], ["N", 0.1667, 0.3333, 0.5155], ["N", 0.3333, 0.6667, 0.5155], ["N", 0.3333, 0.1667, 0.5155], ["N", 0.5, 0.5, 0.5155], ["N", 0.6667, 0.8333, 0.5155], ["N", 0.5, 0.0, 0.5155], ["N", 0.6667, 0.3333, 0.5155], ["N", 0.8333, 0.6667, 0.5155], ["N", 0.8333, 0.1667, 0.5155], ["Ga", 0.0, 0.5, 0.4748], ["Ga", 0.1667, 0.8333, 0.4748], ["Ga", 0.0, 0.0, 0.4748], ["Ga", 0.1667, 0.3333, 0.4748], ["Ga", 0.3333, 0.6667, 0.4748], ["Ga", 0.3333, 0.1667, 0.4748], ["Ga", 0.5, 0.5, 0.4748], ["Ga", 0.6667, 0.8333, 0.4748], ["Ga", 0.5, 0.0, 0.4748], ["Ga", 0.6667, 0.3333, 0.4748], ["Ga", 0.8333, 0.6667, 0.4748], ["Ga", 0.8333, 0.1667, 0.4748], ["N", 0.1667, 0.6667, 0.4615], ["N", 0.3333, 1.0, 0.4615], ["N", 0.1667, 0.1667, 0.4615], ["N", 0.3333, 0.5, 0.4615], ["N", 0.5, 0.8333, 0.4615], ["N", 0.5, 0.3333, 0.4615], ["N", 0.6667, 0.6667, 0.4615], ["N", 0.8333, 1.0, 0.4615], ["N", 0.6667, 0.1667, 0.4615], ["N", 0.8333, 0.5, 0.4615], ["N", 0.0, 0.8333, 0.4615], ["N", 1.0, 0.3333, 0.4615], ["Ga", 0.1667, 0.6667, 0.4209], ["Ga", 0.3333, 1.0, 0.4209], ["Ga", 0.1667, 0.1667, 0.4209], ["Ga", 0.3333, 0.5, 0.4209], ["Ga", 0.5, 0.8333, 0.4209], ["Ga", 0.5, 0.3333, 0.4209], ["Ga", 0.6667, 0.6667, 0.4209], ["Ga", 0.8333, 1.0, 0.4209], ["Ga", 0.6667, 0.1667, 0.4209], ["Ga", 0.8333, 0.5, 0.4209], ["Ga", 0.0, 0.8333, 0.4209], ["Ga", 1.0, 0.3333, 0.4209], ["N", 0.0, 0.5, 0.4076], ["N", 0.1667, 0.8333, 0.4076], ["N", 0.0, 0.0, 0.4076], ["N", 0.1667, 0.3333, 0.4076], ["N", 0.3333, 0.6667, 0.4076], ["N", 0.3333, 0.1667, 0.4076], ["N", 0.5, 0.5, 0.4076], ["N", 0.6667, 0.8333, 0.4076], ["N", 0.5, 0.0, 0.4076], ["N", 0.6667, 0.3333, 0.4076], ["N", 0.8333, 0.6667, 0.4076], ["N", 0.8333, 0.1667, 0.4076], ["Ga", 0.0, 0.5, 0.3669], ["Ga", 0.1667, 0.8333, 0.3669], ["Ga", 0.0, 0.0, 0.3669], ["Ga", 0.1667, 0.3333, 0.3669], ["Ga", 0.3333, 0.6667, 0.3669], ["Ga", 0.3333, 0.1667, 0.3669], ["Ga", 0.5, 0.5, 0.3669], ["Ga", 0.6667, 0.8333, 0.3669], ["Ga", 0.5, 0.0, 0.3669], ["Ga", 0.6667, 0.3333, 0.3669], ["Ga", 0.8333, 0.6667, 0.3669], ["Ga", 0.8333, 0.1667, 0.3669], ["N", 0.1667, 0.6667, 0.3536], ["N", 0.3333, 1.0, 0.3536], ["N", 0.1667, 0.1667, 0.3536], ["N", 0.3333, 0.5, 0.3536], ["N", 0.5, 0.8333, 0.3536], ["N", 0.5, 0.3333, 0.3536], ["N", 0.6667, 0.6667, 0.3536], ["N", 0.8333, 1.0, 0.3536], ["N", 0.6667, 0.1667, 0.3536], ["N", 0.8333, 0.5, 0.3536], ["N", 0.0, 0.8333, 0.3536], ["N", 1.0, 0.3333, 0.3536], ["H", 0.3333, 1.0, 0.3325], ["H", 0.1667, 0.1667, 0.3325], ["H", 0.3333, 0.5, 0.3325], ["H", 0.5, 0.8333, 0.3325], ["H", 0.6667, 0.6667, 0.3325], ["H", 0.6667, 0.1667, 0.3325], ["H", 0.8333, 0.5, 0.3325], ["H", 0.0, 0.8333, 0.3325], ["H", 1.0, 0.3333, 0.3325], ["Ga", 0.9947, 0.5093, 0.999], ["Ga", 0.1711, 0.8306, 0.9987], ["Ga", 0.9954, 0.9961, 0.9981], ["Ga", 0.1726, 0.354, 0.9988], ["Ga", 0.3197, 0.6381, 0.002], ["Ga", 0.3273, 0.1785, 0.0004], ["Ga", 0.5099, 0.4998, 0.9981], ["Ga", 0.6518, 0.8275, 0.998], ["Ga", 0.498, 0.9981, 0.9994], ["Ga", 0.6622, 0.3246, 0.9991], ["Ga", 0.8335, 0.6662, 0.0063], ["Ga", 0.8385, 0.1678, 0.997], ["N", 0.1657, 0.6651, 0.0139], ["N", 0.3316, 0.0066, 0.0116], ["N", 0.1557, 0.1712, 0.0121], ["N", 0.3457, 0.4931, 0.0163], ["N", 0.4848, 0.8242, 0.0129], ["N", 0.5015, 0.3322, 0.0135], ["N", 0.6683, 0.6704, 0.013], ["N", 0.8262, 0.9935, 0.0115], ["N", 0.6682, 0.1606, 0.0127], ["N", 0.8249, 0.4956, 0.0141], ["N", 0.0044, 0.833, 0.0126], ["N", 0.9993, 0.3413, 0.0122], ["Ga", 0.1665, 0.6666, 0.054], ["Ga", 0.3338, 0.0015, 0.0529], ["Ga", 0.1648, 0.1681, 0.053], ["Ga", 0.3349, 0.4986, 0.0552], ["Ga", 0.4977, 0.8324, 0.0534], ["Ga", 0.5005, 0.3338, 0.0536], ["Ga", 0.6646, 0.667, 0.0541], ["Ga", 0.8319, 0.9994, 0.0525], ["Ga", 0.6674, 0.1656, 0.0531], ["Ga", 0.8322, 0.4975, 0.0545], ["Ga", 0.0025, 0.8352, 0.054], ["Ga", 0.9998, 0.334, 0.0529], ["N", 0.0, 0.5, 0.0672], ["N", 0.1667, 0.8333, 0.0672], ["N", 0.0, 0.0, 0.0672], ["N", 0.1667, 0.3333, 0.0672], ["N", 0.3333, 0.6667, 0.0672], ["N", 0.3333, 0.1667, 0.0672], ["N", 0.5, 0.5, 0.0672], ["N", 0.6667, 0.8333, 0.0672], ["N", 0.5, 0.0, 0.0672], ["N", 0.6667, 0.3333, 0.0672], ["N", 0.8333, 0.6667, 0.0672], ["N", 0.8333, 0.1667, 0.0672], ["Ga", 0.0, 0.5, 0.1079], ["Ga", 0.1667, 0.8333, 0.1079], ["Ga", 0.0, 0.0, 0.1079], ["Ga", 0.1667, 0.3333, 0.1079], ["Ga", 0.3333, 0.6667, 0.1079], ["Ga", 0.3333, 0.1667, 0.1079], ["Ga", 0.5, 0.5, 0.1079], ["Ga", 0.6667, 0.8333, 0.1079], ["Ga", 0.5, 0.0, 0.1079], ["Ga", 0.6667, 0.3333, 0.1079], ["Ga", 0.8333, 0.6667, 0.1079], ["Ga", 0.8333, 0.1667, 0.1079], ["N", 0.1667, 0.6667, 0.1212], ["N", 0.3333, 1.0, 0.1212], ["N", 0.1667, 0.1667, 0.1212], ["N", 0.3333, 0.5, 0.1212], ["N", 0.5, 0.8333, 0.1212], ["N", 0.5, 0.3333, 0.1212], ["N", 0.6667, 0.6667, 0.1212], ["N", 0.8333, 1.0, 0.1212], ["N", 0.6667, 0.1667, 0.1212], ["N", 0.8333, 0.5, 0.1212], ["N", 0.0, 0.8333, 0.1212], ["N", 1.0, 0.3333, 0.1212], ["Ga", 0.1667, 0.6667, 0.1618], ["Ga", 0.3333, 1.0, 0.1618], ["Ga", 0.1667, 0.1667, 0.1618], ["Ga", 0.3333, 0.5, 0.1618], ["Ga", 0.5, 0.8333, 0.1618], ["Ga", 0.5, 0.3333, 0.1618], ["Ga", 0.6667, 0.6667, 0.1618], ["Ga", 0.8333, 1.0, 0.1618], ["Ga", 0.6667, 0.1667, 0.1618], ["Ga", 0.8333, 0.5, 0.1618], ["Ga", 0.0, 0.8333, 0.1618], ["Ga", 1.0, 0.3333, 0.1618], ["N", 0.0, 0.5, 0.1751], ["N", 0.1667, 0.8333, 0.1751], ["N", 0.0, 0.0, 0.1751], ["N", 0.1667, 0.3333, 0.1751], ["N", 0.3333, 0.6667, 0.1751], ["N", 0.3333, 0.1667, 0.1751], ["N", 0.5, 0.5, 0.1751], ["N", 0.6667, 0.8333, 0.1751], ["N", 0.5, 0.0, 0.1751], ["N", 0.6667, 0.3333, 0.1751], ["N", 0.8333, 0.6667, 0.1751], ["N", 0.8333, 0.1667, 0.1751], ["Ga", 0.0, 0.5, 0.2157], ["Ga", 0.1667, 0.8333, 0.2157], ["Ga", 0.0, 0.0, 0.2157], ["Ga", 0.1667, 0.3333, 0.2157], ["Ga", 0.3333, 0.6667, 0.2157], ["Ga", 0.3333, 0.1667, 0.2157], ["Ga", 0.5, 0.5, 0.2157], ["Ga", 0.6667, 0.8333, 0.2157], ["Ga", 0.5, 0.0, 0.2157], ["Ga", 0.6667, 0.3333, 0.2157], ["Ga", 0.8333, 0.6667, 0.2157], ["Ga", 0.8333, 0.1667, 0.2157], ["N", 0.1667, 0.6667, 0.229], ["N", 0.3333, 1.0, 0.229], ["N", 0.1667, 0.1667, 0.229], ["N", 0.3333, 0.5, 0.229], ["N", 0.5, 0.8333, 0.229], ["N", 0.5, 0.3333, 0.229], ["N", 0.6667, 0.6667, 0.229], ["N", 0.8333, 1.0, 0.229], ["N", 0.6667, 0.1667, 0.229], ["N", 0.8333, 0.5, 0.229], ["N", 0.0, 0.8333, 0.229], ["N", 1.0, 0.3333, 0.229], ["H", 0.3333, 1.0, 0.2502], ["H", 0.1667, 0.1667, 0.2502], ["H", 0.3333, 0.5, 0.2502], ["H", 0.5, 0.8333, 0.2502], ["H", 0.6667, 0.6667, 0.2502], ["H", 0.6667, 0.1667, 0.2502], ["H", 0.8333, 0.5, 0.2502], ["H", 0.0, 0.8333, 0.2502], ["H", 1.0, 0.3333, 0.2502], ["O", 0.9275, 0.5778, 0.6805], ["Y", 0.038, 0.7262, 0.9251], ["Y", 0.1003, 0.2514, 0.868], ["O", 0.3377, 0.3314, 0.6731], ["Y", 0.6434, 0.4151, 0.9256], ["O", 0.3098, 0.2076, 0.9626], ["O", 0.0992, 0.2584, 0.9182], ["Y", 0.8549, 0.6988, 0.767], ["O", 0.0169, 0.531, 0.6223], ["O", 0.6151, 0.4297, 0.7009], ["O", 0.9932, 0.5011, 0.7312], ["O", 0.15, 0.1085, 0.7781], ["Hf", 0.4331, 0.4674, 0.8655], ["O", 0.1641, 0.6263, 0.9166], ["Y", 0.6463, 0.917, 0.8705], ["N", 0.4416, 0.2136, 0.758], ["O", 0.0107, 0.1935, 0.7268], ["Y", 0.1935, 0.5051, 0.8196], ["Y", 0.4319, 0.9043, 0.8151], ["O", 0.15, 0.8067, 0.6194], ["O", 0.1061, 0.297, 0.6178], ["O", 0.453, 0.9703, 0.7693], ["Y", 0.6782, 0.4237, 0.8148], ["Y", 0.6341, 0.7174, 0.9247], ["O", 0.1759, 0.4791, 0.668], ["N", 0.7859, 0.9557, 0.9087], ["Y", 0.2172, 0.6783, 0.6461], ["Y", 0.4703, 0.9783, 0.7059], ["O", 0.6623, 0.3111, 0.6252], ["O", 0.6607, 0.1487, 0.7271], ["O", 0.4827, 0.4449, 0.8196], ["Y", 0.6738, 0.1475, 0.9336], ["Y", 0.047, 0.7125, 0.8251], ["O", 0.2652, 0.9801, 0.8132], ["O", 0.8149, 0.8006, 0.6564], ["N", 0.6133, 0.9358, 0.679], ["Y", 0.2803, 0.2114, 0.8156], ["O", 0.8054, 0.6564, 0.9161], ["O", 0.1501, 0.4768, 0.7737], ["O", 0.6253, 0.2006, 0.8092], ["O", 0.0498, 0.9808, 0.6193], ["Hf", 0.941, 0.0756, 0.9348], ["O", 0.867, 0.2125, 0.8636], ["O", 0.469, 0.7752, 0.9082], ["O", 0.9856, 0.9617, 0.9603], ["N", 0.255, 0.4859, 0.8651], ["O", 0.3362, 0.4554, 0.7338], ["Y", 0.0673, 0.2437, 0.7698], ["Y", 0.3301, 0.386, 0.9378], ["O", 0.7893, 0.2578, 0.6776], ["Y", 0.5281, 0.4328, 0.7426], ["N", 0.0877, 0.2589, 0.8194], ["Y", 0.0245, 0.4159, 0.9389], ["Y", 0.8801, 0.4205, 0.8694], ["Y", 0.6265, 0.095, 0.6449], ["O", 0.5402, 0.5017, 0.9605], ["O", 0.5777, 0.7811, 0.9627], ["Y", 0.9018, 0.0193, 0.6393], ["Y", 0.5329, 0.3422, 0.6587], ["O", 0.8335, 0.3707, 0.9139], ["Y", 0.2427, 0.9892, 0.7668], ["Hf", 0.5968, 0.1761, 0.7666], ["N", 0.7496, 0.4486, 0.7636], ["Y", 0.9638, 0.3467, 0.6481], ["N", 0.2992, 0.2371, 0.8618], ["Y", 0.1828, 0.3341, 0.7003], ["Y", 0.2767, 0.0148, 0.6407], ["O", 0.5381, 0.5158, 0.626], ["Y", 0.831, 0.1858, 0.8193], ["Y", 0.7863, 0.6657, 0.87], ["O", 0.0422, 0.6811, 0.7805], ["O", 0.9904, 0.663, 0.8711], ["Y", 0.0947, 0.7118, 0.7136], ["O", 0.0399, 0.8357, 0.7388], ["N", 0.4941, 0.4838, 0.9057], ["O", 0.2373, 0.7149, 0.8343], ["O", 0.1999, 0.8281, 0.9606], ["N", 0.2416, 0.5068, 0.9665], ["O", 0.3469, 0.2186, 0.621], ["Y", 0.3365, 0.0482, 0.9424], ["O", 0.4073, 0.6885, 0.7973], ["O", 0.9735, 0.5511, 0.9627], ["Y", 0.3624, 0.751, 0.9465], ["O", 0.7006, 0.447, 0.8607], ["O", 0.8161, 0.6809, 0.8153], ["N", 0.9358, 0.4585, 0.8199], ["O", 0.4541, 0.935, 0.8618], ["Y", 0.5901, 0.747, 0.6513], ["Y", 0.3711, 0.0789, 0.8762], ["N", 0.6024, 0.6945, 0.8593], ["N", 0.506, 0.1758, 0.9119], ["O", 0.6846, 0.8893, 0.6192], ["O", 0.3132, 0.7696, 0.7226], ["O", 0.8261, 0.1662, 0.621], ["N", 0.8723, 0.1821, 0.9582], ["O", 0.1703, 0.8365, 0.6726], ["O", 0.4412, 0.9836, 0.6196], ["O", 0.2156, 0.9259, 0.9059], ["O", 0.6657, 0.9424, 0.8226], ["Hf", 0.9467, 0.4644, 0.7741], ["O", 0.6335, 0.6507, 0.7651], ["Y", 0.3041, 0.4191, 0.6364], ["Y", 0.605, 0.7038, 0.8115], ["Y", 0.816, 0.106, 0.7041], ["O", 0.4891, 0.9866, 0.9602], ["O", 0.8617, 0.2457, 0.7742], ["Y", 0.2909, 0.7027, 0.8784], ["Y", 0.7908, 0.4007, 0.7102], ["Y", 0.9575, 0.7256, 0.6496], ["N", 0.3758, 0.6566, 0.6251], ["Y", 0.3451, 0.6357, 0.7541], ["O", 0.9834, 0.1732, 0.6715], ["O", 0.4604, 0.1137, 0.6707], ["O", 0.6548, 0.2973, 0.962]]}, "definitions": "The barrier for holes is the channel's valence edge less the insulator's, and that for electrons is the insulator's conduction edge less the channel's. By our own rule, the glass's valence edge passes over one filled level for every 20 anions, which in oxides usually puts it 0.2 to 0.7 eV under the highest, and with nitrogen can put it further. Its conduction edge passes over up to as many empty levels that are spread over fewer than ten atoms.", "run_times": ["r²SCAN and HSE06 on the channel's crystal (4 atoms): 11 s on 16 vCPUs (Intel Xeon).", "melt, quench and vibrations of the glass with PET-MAD, 6 runs (99 atoms): 1,020 to 1,263 s each on 4 vCPUs (Intel Xeon).", "r²SCAN relaxation of the glass in the DFT code, 6 runs (99 atoms): 107 to 675 s each on 16 vCPUs (AMD EPYC, Intel Xeon).", "levels of the glass in the DFT code, once with HSE06 and twice with dielectric-dependent PBE0, 6 runs (99 atoms): 338 to 445 s each on 16 vCPUs (AMD EPYC, Intel Xeon).", "melt and quench of the insulator on the channel with PET-MAD, 10 runs (282 atoms): 803 to 6,969 s each on 16 vCPUs (AMD EPYC, Intel Xeon).", "r²SCAN relaxation of the stack in the DFT code, 10 runs (372 atoms): 495 to 2,104 s each on 16 vCPUs (AMD EPYC, Intel Xeon)."]}